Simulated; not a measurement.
{"property": "capture of carriers at a defect's level", "host": "wurtzite ZnO", "formula": "ZnO", "space_group": "P6_3mc", "defect": "F on a site of O next to Sn on a site of Zn", "symbol": "F_O–Sn_Zn", "level": "(+3/+2)", "series": ["Capture at the levels of F_O–Sn_Zn in wurtzite ZnO", "Capture at the (+3/+2) level of F_O in wurtzite ZnO, alone and with a neighbouring defect", "Capture at the (+3/+2) level of Sn_Zn in wurtzite ZnO, alone and with a neighbouring defect"], "method": "Every value is calculated by DFT, and not measured, in our plane-wave PAW DFT code. Each is under its method's name: the screened hybrid HSE06; DD-r²SCAN, which is r²SCAN with a share of 1/ε∞ = 0.229 of unscreened exact exchange; the middle-range hybrid HISS; or plain r²SCAN, whose gap is too narrow. The cell has 140 sites, on r²SCAN's lattice, with one mean-value k-point and smooth cutoffs centred on 510 eV (HSE06 and HISS) and 570 eV (DD-r²SCAN and r²SCAN). Each charge's start came from a search of many sites, shapes and spins in r²SCAN and HSE06, on an earlier build. HSE06 relaxed those starts. To find two states that a downhill path joins, one charge's structure is then given the other charge and relaxed. Each method relaxed both states at those spins, and followed each along the line through the minima, with closed shells kept unpolarised. Lower electronic states were searched for at both minima's structures, and not at the other points. The points take a looser SCF tolerance than the default, which moved a test's energy by under 0.2 meV. Where the carrier leaves its orbital on the defect, the difference of the two curves is extended as a straight line. Levels have Kumagai and Oba's correction (Phys. Rev. B 89, 195205), and count from that method's own band edges. The ions beyond the cell are added, as a second vibration that a point charge displaces, to the relaxation energies, Huang–Rhys factors, light, barriers and cross-sections. Cross-sections follow Alkauskas, Yan and Van de Walle (Phys. Rev. B 90, 075202), on each method's anharmonic curves. All take HSE06's electron–phonon coupling with the bands within 26 meV of the edge, uncorrected for the cell's charge, and a point charge's Sommerfeld factor at HSE06's harmonic mean mass. That analysis is by our own code. There is no spin–orbit coupling, dispersion term, vibrational entropy or narrowing of the gap by vibrations.", "lab_check": {"result": "This kind missed most of the marks that were set before it was compared with measurements. Only its levels passed. The figures are HSE06's, mostly for Si, Ge and GaN, and no gate oxide or silicon nitride was checked.", "levels": "Passed in HSE06 and DD-r²SCAN, and missed in the other two. 55 of 57 were found, and missed by 0.13 eV on average (10% of the gap), and by up to 0.67. DD-r²SCAN's missed by 0.13, HISS's by 0.18 and r²SCAN's by 0.28. Differences within a host missed by 0.14 eV, which is 90% of their mean size, though those over 0.2 eV had the right sign in 93% of pairs. The only three in oxides (Ga₂O₃ and ZnO) were all about 0.4 eV too shallow (34 to 71% of their depth). HSE06's gaps of GaN and AlN are 8% too narrow, and the other hybrids' 5 to 16% too wide. Oxides' gaps may be further off.", "relaxation_energies": "Missed. 20 were too large by 0.17 eV on average (53% of the measured mean), as an offset and not a factor, and the other hybrids' were larger still. In GaN about 0.07 eV of that comes from how the measured ones are defined. Changes within a host were good to 28%, and those over 0.1 eV had the right sign in 96% of pairs. Ten phonon energies were 37% too low, largely as they leave out the ions beyond the cell.", "light": "Missed. All 16 energies were too low, by 0.45 eV on average (17%; DD-r²SCAN's missed by 12% and HISS's by 11%) and by up to 1.3 in ZnO, though changes over 0.2 eV within a host all had the right sign. Ten widths in GaN were within 11% on average, but their order was unreliable.", "cross_sections": "Missed badly. 30 of 44 got a value. The 16 that release under three times their relaxation energy were off by a median factor of 10, and by up to 10⁵. The other 14 were off by a median factor of about 6,000, and by up to 10¹⁰ or more, nearly all too low, as were all 7 at attractive centres.", "barriers": "Missed. The cross-sections' own had a value for only 11, which missed by 0.02 eV on average, or as much as their size. Of the 16 classical barriers on the curves, 8 were under 0.1 eV, and the rest were 0.12 to 2.3 eV. So a high barrier or a small cross-section here doesn't show that the real capture is slow."}, "known_error": "A random sample, of 69 levels of 25 defects, was repeated in HSE06 in a cell about twice as large, at one k-point. In gaps over 2 eV the levels moved by 0.3% of the gap on average, the relaxation energies by 1.5% of their mean and the barriers by 5% of theirs. In narrower gaps those were 1.3%, 7% and 27%, the last mostly in a few cases. Cross-sections typically moved under twofold, but at worst by over 10⁵ (in Ge). By the later, fuller set of those repeats, about one in nine distances between the minima, and one in seven Huang–Rhys factors, moved by 10% or more. Searching 26 crossings in all coordinates changed their barriers by about 20% of their mean, and lowered 5 by over 0.1 eV. In a small cell, VASP's HSE06 repeated 172 sums of the two relaxation energies to 0.3% of their mean in the wider gaps, and to 0.5% in the narrower. In one more it ended in another electronic state, and was 55% higher. A barrier that rests on an extended curve is rough. Searching 61 defects again, with three times the random moves, found a lower state at 7 of their 183 stable charges (4%).", "definitions": "Q is the mass-weighted distance along the straight line from the higher charge's minimum (x = 0) to the lower's (x = 1). A charge's relaxation energy is its energy at the other's structure above its own minimum. Its phonon energy is from the cell's curvature along Q about that minimum, and its Huang–Rhys factor counts the phonons in its relaxation. A barrier on the curves is the least classical energy at which the two states meet, with the carrier at its band's edge. Tunnelling or a crossing off the line can make a real activation energy far lower, and a repulsive centre's field adds to it. Marcus's is (released − λ)²/4λ, for the mean relaxation energy λ, where the two are within twofold. A capture is inverted if it releases more than the final charge's relaxation energy. Light's energies are vertical ones, between the level and that band's edge. They're given where they lie in the gap and both charges keep the carrier on the defect, and don't show that it glows. A width is at half height, for a Gaussian. It takes one vibration along the line for all those in the cell, and so is narrower than they would give wherever soft and stiff ones both take part. A cross-section is for direct capture by many phonons alone, into one final structure, and is the coefficient over √(3kT/m), with the density-of-states mass. It leaves out capture through excited or hydrogen-like states, other vibrations, Auger capture and light, so a real one can be far larger. The carrier is taken to be in its band, though many oxides trap holes by themselves. A host's atom between the sites, with an empty site beside it, has sometimes just swung aside by about 1 Å, with its bonds whole. A small v is a vacancy.", "notes_with_values_in_HSE06_unless_they_name_another_method": ["Some of these results are doubtful; see the notes after them."], "band_gap_eV": {"HSE06": 2.54, "DD-r²SCAN": 3.35, "HISS": 3.46, "r²SCAN": 1.26}, "level_above_valence_band_eV": {"HSE06": 1.88, "DD-r²SCAN": 2.29, "HISS": 2.52, "r²SCAN": 0.89}, "distance_between_the_minima_u½Å": {"HSE06": 3.14, "DD-r²SCAN": 3.61, "HISS": 3.48, "r²SCAN": 3.15}, "longest_move_of_an_atom_Å": {"HSE06": 0.58, "DD-r²SCAN": 0.69, "HISS": 0.67, "r²SCAN": 0.58}, "part_of_each_relaxation_energy_from_ions_beyond_the_cell_eV": 0.21, "states": [{"charge": 3, "net_spin_μB": 0, "structure_in_HSE06": "One F lies 0.31 Å from a 4-fold site of O, with 1 Sn at 2.14 Å, 3 Zn at 2.34 Å and 3 O at 2.97 Å. One Sn lies 0.47 Å from a 4-fold site of Zn, with 4 O at 1.95 to 2.11 Å and 1 F at 2.14 Å. Those two atoms are 2.14 Å apart. Of the host's other atoms, these have drawn apart: O–Zn from 1.98 to 3.00 Å.", "relaxation_energy_eV": {"HSE06": 1.36, "DD-r²SCAN": 1.55, "HISS": 1.64, "r²SCAN": 1.18}, "phonon_energy_meV": {"HSE06": 40, "DD-r²SCAN": 41, "HISS": 42, "r²SCAN": 38}, "Huang_Rhys_factor": {"HSE06": 32.0, "DD-r²SCAN": 36.0, "HISS": 37.0, "r²SCAN": 29.0}}, {"charge": 2, "net_spin_μB": 1, "structure_in_HSE06": "One F lies on a 4-fold site of O, with 3 Zn at 2.10 Å and 1 Sn at 2.71 Å. One Sn lies 0.46 Å from a 4-fold site of Zn, with 4 O at 2.04 to 2.16 Å. Those two atoms are 2.71 Å apart. Of the host's other atoms, these have drawn apart: O–Zn from 1.98 to 2.90 Å.", "relaxation_is_a_rough_one_from_an_extended_curve_in": "HSE06, DD-r²SCAN, HISS and r²SCAN", "relaxation_energy_eV": {"HSE06": 0.93, "DD-r²SCAN": 1.08, "HISS": 1.19, "r²SCAN": 0.69}, "phonon_energy_meV": {"HSE06": 26, "DD-r²SCAN": 27, "HISS": 29, "r²SCAN": 22}, "Huang_Rhys_factor": {"HSE06": 30.0, "DD-r²SCAN": 35.0, "HISS": 37.0, "r²SCAN": 24.0}}], "electron_capture": {"reaction": "F_O–Sn_Zn(+3) + e⁻ → F_O–Sn_Zn(+2)", "centre": "attractive", "energy_released_eV": {"HSE06": 0.66, "DD-r²SCAN": 1.06, "HISS": 0.94, "r²SCAN": 0.37}, "barrier_rests_on_an_extended_curve_in": "HSE06, DD-r²SCAN, HISS and r²SCAN", "barrier_on_the_curves_eV": {"HSE06": 0.03, "DD-r²SCAN": 0.0, "HISS": 0.02, "r²SCAN": 0.05}, "Marcus's_barrier_eV": {"HSE06": 0.05, "DD-r²SCAN": 0.01, "HISS": 0.04, "r²SCAN": 0.09}, "absorbed_light_that_frees_the_carrier_eV": {"HSE06": 2.02, "DD-r²SCAN": 2.61, "HISS": 2.59}, "doubts_on_the_cross_section": "A value over 1.7e-13 cm² passes what s-wave scattering allows at 300 K, so it only shows that the capture is very fast.", "direct_multiphonon_cross_section_at_300_K_cm²": {"HSE06": 1.1e-11, "DD-r²SCAN": 3.7e-11, "HISS": 1.6e-11, "r²SCAN": 5.7e-12}, "its_range_among_the_hybrids_in_decades": 0.5, "in_HSE06": {"coupling_eV_per_u½Å": 0.29, "coupling_taken_at": "F_O–Sn_Zn(+2)", "Sommerfeld_factor_at_300_K": 27.0, "coefficient_at_300_K_cm³_per_s": 0.00027, "cross_section_cm²": {"150 K": 2.1e-11, "450 K": 7.8e-12}, "its_activation_energy_near_300_K_eV": -0.02}}, "hole_capture": {"reaction": "F_O–Sn_Zn(+2) + h⁺ → F_O–Sn_Zn(+3)", "centre": "repulsive", "energy_released_eV": {"HSE06": 1.88, "DD-r²SCAN": 2.29, "HISS": 2.52, "r²SCAN": 0.89}, "barrier_on_the_curves_eV": {"HSE06": 0.06, "r²SCAN": 0.02}, "Marcus's_barrier_eV": {"HSE06": 0.12, "DD-r²SCAN": 0.18, "HISS": 0.21, "r²SCAN": 0.0}, "emitted_light_eV": {"HSE06": 0.52, "DD-r²SCAN": 0.74, "HISS": 0.87}, "its_width_at_0_K_eV": {"DD-r²SCAN": 0.49, "HISS": 0.52}, "doubts_on_the_cross_section": "The coupling along the line is very weak, as it is where symmetry forbids it, so other vibrations, or a band just past the edge, may carry the capture. In r²SCAN the curves cross close to the minimum at which the coupling was taken, where a coupling that is linear in the move vanishes, so the cross-section may be off tenfold or more, mostly by being too small. A point charge overstates the repulsion of so heavy or weakly screened a carrier.", "direct_multiphonon_cross_section_at_300_K_cm²": {"HSE06": 1.4e-24, "DD-r²SCAN": "under 1e-24", "HISS": "under 1e-24", "r²SCAN": 3.2e-24}, "in_HSE06": {"coupling_eV_per_u½Å": 0.001, "coupling_taken_at": "F_O–Sn_Zn(+2)", "Sommerfeld_factor_at_300_K": 7.1e-06, "coefficient_at_300_K_cm³_per_s": 1.3e-17, "cross_section_cm²": {"150 K": "under 1e-24", "450 K": 1.2e-23}}}, "agreement_between_methods": {"the_level_lies": {"in the gap's upper half": "HSE06, DD-r²SCAN, HISS and r²SCAN"}, "the_lower_barrier_on_the_curves_is": {"neither, within 0.05 eV or both too high": "HSE06 and r²SCAN", "the electron's": "DD-r²SCAN and HISS"}, "the_electron's_capture_is": {"not inverted": "HSE06, DD-r²SCAN, HISS and r²SCAN"}, "the_hole's_capture_is": {"inverted": "HSE06, DD-r²SCAN and HISS", "not inverted": "r²SCAN"}, "range_of_λ_among_the_hybrids_as_percent_of_its_mean": 21}, "atoms_in_HSE06": {"orbital_that_takes_the_carrier": "By Löwdin's projections at x = 0.6 and one k-point, which can make like atoms differ, it has 33% on Sn1 (mostly s), 8% on O1 (mostly p), 8% on O2 (mostly p) and 8% on O3 (mostly p), and 10% on the half of the atoms that is furthest from the defect.", "bonds_and_near_distances_that_change_most_Å_from_+3_to_+2": ["F1–Sn1 2.142 → 2.707", "Zn3–F1 2.340 → 2.098", "Zn2–F1 2.339 → 2.097", "Zn1–F1 2.338 → 2.101", "O1–Zn5 2.148 → 2.055", "O2–Zn4 2.145 → 2.055"], "columns": "atom | place at x = 0, in Å from the defect's middle | move to x = 1, in Å | moments at x = 0 and 1, in μB | Bader charges likewise", "nearest_atoms": ["F1 | 0.00 0.00 1.07 | 0.00 0.00 0.58 | 0.00 0.05 | -0.81 -0.83", "Sn1 | 0.00 0.00 -1.07 | 0.00 -0.01 0.02 | 0.00 0.35 | 2.50 1.98", "O1 | 0.00 -1.95 -1.17 | 0.00 -0.08 -0.11 | 0.00 0.12 | -1.29 -1.29", "O2 | -1.69 0.98 -1.16 | -0.06 0.04 -0.11 | 0.00 0.12 | -1.29 -1.29", "O3 | 1.69 0.98 -1.16 | 0.06 0.04 -0.10 | 0.00 0.12 | -1.29 -1.29", "O4 | 0.00 0.00 -3.18 | 0.00 0.00 -0.04 | 0.00 0.01 | -1.32 -1.33", "Zn1 | 0.00 -2.11 2.07 | 0.00 0.06 0.02 | 0.00 0.01 | 1.32 1.33", "Zn2 | 1.83 1.06 2.08 | -0.05 -0.03 0.02 | 0.00 0.01 | 1.32 1.33", "Zn3 | -1.83 1.06 2.08 | 0.06 -0.03 0.02 | 0.00 0.01 | 1.32 1.33", "Zn4 | -1.74 1.01 -3.31 | 0.00 0.00 -0.02 | 0.00 0.01 | 1.31 1.31", "Zn5 | 0.00 -2.00 -3.32 | 0.00 0.00 -0.02 | 0.00 0.01 | 1.31 1.31"]}, "curves_in_HSE06": {"columns": "x | Q in u½Å | the cell's energy in eV above its own minimum, of F_O–Sn_Zn(+3) | of F_O–Sn_Zn(+2). Brackets mark a point that the curve leaves out, as one charge's electrons are changing their state there or before it, and a dash one that wasn't obtained.", "points": ["-0.83 | -2.62 | 2.681 | (3.052)", "-0.67 | -2.11 | 1.469 | (1.837)", "-0.49 | -1.54 | 0.657 | (1.019)", "-0.30 | -0.95 | 0.210 | (0.557)", "0.00 | 0.00 | 0.000 | (0.279)", "0.20 | 0.63 | 0.065 | (0.231)", "0.40 | 1.26 | 0.234 | (0.183)", "0.60 | 1.88 | 0.481 | 0.105", "0.80 | 2.51 | 0.791 | 0.031", "1.00 | 3.14 | 1.155 | 0.000", "1.44 | 4.54 | 2.123 | 0.176", "1.81 | 5.70 | 3.054 | 0.603", "2.23 | 7.01 | (4.220) | 1.410", "2.66 | 8.34 | (5.597) | 2.664"]}, "host_crystal": {"primitive_cell_Å": ["3.2354 0.0000 0.0000", "-1.6177 2.8020 0.0000", "0.0000 0.0000 5.2115"], "supercell_matrix": [[2, 4, -1], [1, -3, -1], [-4, -3, -1]], "nearest_image_Å": 12.4, "means_over_directions_in_r²SCAN": {"optical_permittivity": 4.36, "static_permittivity": 9.08, "mean_longitudinal_optical_phonon_meV": 70}, "masses_of_one_band_and_valley_in_HSE06": {"electron": {"density_of_states": 0.25, "harmonic_mean": 0.25}, "hole": {"density_of_states": 1.7, "harmonic_mean": 0.7}}}, "notes_on_the_results": {"notes_with_values_in_HSE06_unless_they_name_another_method": ["F_O–Sn_Zn(+2) is never the lowest charge (a negative U), by at least 0.45 eV: +3 and +1 are equal at 1.43 eV from the valence band's edge.", "In the search for starts this pair at +3 and +2 lay above its separated parts at every Fermi level, so there it isn't bound, and would last only while they can't move.", "In DD-r²SCAN and HISS an atom moves by over 0.6 Å, so one straight vibration describes the change only roughly."]}, "run_times": ["HSE06 relaxation and search for lower electronic states in our DFT code, 3 runs (140 atoms): 22 to 39 s each on one H100.", "HSE06 in our DFT code: both charges' relaxations, the points of both curves, and the searches for lower electronic states (140 atoms): 184 s on one H100.", "HSE06 relaxation of the perfect supercell, and band edges in the primitive cell, in our DFT code (140 atoms): 13 s on one H200.", "HSE06 electron–phonon couplings with the band edges in our DFT code (140 atoms): 75 s on one H100.", "DD-r²SCAN in our DFT code: both charges' relaxations, the points of both curves, and the searches for lower electronic states (140 atoms): 257 s on one H100.", "DD-r²SCAN relaxation of the perfect supercell, and band edges in the primitive cell, in our DFT code (140 atoms): 16 s on one H100.", "HISS in our DFT code: both charges' relaxations, the points of both curves, and the searches for lower electronic states (140 atoms): 255 s on one H100.", "HISS relaxation of the perfect supercell, and band edges in the primitive cell, in our DFT code (140 atoms): 26 s on one H200.", "r²SCAN in our DFT code: both charges' relaxations, the points of both curves, and the searches for lower electronic states (140 atoms): 780 s on 32 vCPUs (Intel Xeon 6975P-C).", "r²SCAN relaxation of the perfect supercell, and band edges in the primitive cell, in our DFT code (140 atoms): 19 s on 32 vCPUs (AMD EPYC 9755)."]}